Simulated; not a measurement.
{"formula": "AuPSe4", "space_group": "P-1", "property": "electric field gradients and quadrupole couplings", "method": {"name": "r²SCAN+rVV10", "program": "dft", "known_error": "These runs use's own PAW data, which differ from the ground state's."}, "notes": ["The gradients are for atoms at rest. Vzz is the tensor's principal value of largest size. A coupling is the size of eQVzz/h, for the isotope's tabulated quadrupole moment Q (Stone, IAEA, INDC(NDS)-0833, 2021). A site's number counts its element's sites in the structure's order.", "Spin–orbit coupling is left out, which can move the gradients at and beside Au. In our tests it moved some heavy elements' by next to nothing, and Bi's in Bi₂Se₃ by over half."], "caution": "The crystal's structure or ground state is in some doubt; see the notes after the results.", "structure": {"cell": {"a": 6.006, "b": 7.305, "c": 8.067, "alpha": 82.4, "beta": 96.17, "gamma": 80.42}, "sites": [["Au", "1a", 0, 0, 0], ["Au", "1h", 0.5, 0.5, 0.5], ["P", "2i", 0.1959, 0.7225, 0.739], ["Se", "2i", 0.1219, 0.2545, 0.1452], ["Se", "2i", 0.1552, 0.7496, 0.4615], ["Se", "2i", 0.331, 0.9574, 0.8402], ["Se", "2i", 0.4295, 0.4465, 0.7984]], "relaxed_in": "r²SCAN+rVV10", "starting_structure": "a calculated one from the Open Quantum Materials Database"}, "values": {"sites": {"Au1": {"Vzz_1e21_V_per_m2": 15.4, "asymmetry": 0.12, "Vzz_axis": "at 89° to its shortest bond (to Se)", "isotope": "197Au", "quadrupole_coupling_size_MHz": 203, "highest_NQR_line_MHz": 102}, "Au2": {"Vzz_1e21_V_per_m2": 15.0, "asymmetry": 0.03, "Vzz_axis": "at 87° to its shortest bond (to Se)", "isotope": "197Au", "quadrupole_coupling_size_MHz": 198, "highest_NQR_line_MHz": 99.1}, "P": {"Vzz_1e21_V_per_m2": -1.11, "asymmetry": 0.42}, "Se1": {"Vzz_1e21_V_per_m2": -45.0, "asymmetry": 0.57}, "Se2": {"Vzz_1e21_V_per_m2": -46.6, "asymmetry": 0.51}, "Se3": {"Vzz_1e21_V_per_m2": -45.2, "asymmetry": 0.55}, "Se4": {"Vzz_1e21_V_per_m2": -45.7, "asymmetry": 0.52}}}, "ground_state": {"method": "r²SCAN+rVV10", "program": "dft", "energy_above_hull_meV_per_atom": 0, "magnetic_order": "none"}, "notes_on_the_results": {"notes": ["By Löwdin's projections in the DFT code, Au1's d orbitals hold 9.46 electrons, and dxy + dx²−y² − (dxz + dyz)/2 − dz² is −0.40, with z along the axis of Vzz; Au2's d orbitals hold 9.46 electrons, and dxy + dx²−y² − (dxz + dyz)/2 − dz² is −0.41, with z along the axis of Vzz. These counts move charge from anions to cations, so they compare only between sites with like neighbours, and to about 0.03 electron. A positive imbalance makes Vzz more positive, but uneven p orbitals, which aren't counted, often outweigh it.", "The gradient at Au1 and Au2 is less sure than the known error says. Those of linear gold(I) were 11 to 38% too small, and those of square-planar gold(III) up to 1.9 mm/s off, most of all where the measured one is near zero.", "The remaining notes are on the crystal's structure and ground state.", "The crystal's relaxation moved far from the starting structure.", "At its size, the gap in r²SCAN+rVV10 is typically 20 to 40% too narrow, by our tests, and can be under half the real one."]}, "run_times": {"this_property": ["r²SCAN+rVV10 single point with electric field gradients (12 atoms, 120 k-points): 2.2 min on 4 vCPUs (Intel Xeon).", "r²SCAN+rVV10 single point (12 atoms, 120 k-points): 19 s on 16 vCPUs (AMD EPYC).", "Together these used 14 vCPU-minutes."]}}